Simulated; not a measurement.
{"formula": "DyMo2SbO9", "space_group": "C2/c", "property": "orbital make-up of the electronic states", "method": {"name": "r²SCAN, with Löwdin's projections of the states", "program": "our DFT code", "known_error": "In our tests on 61 crystals, our DFT code and VASP agreed within 0.05 eV on a centre and 1 point on a share nine times in ten, but another choice of orbitals often changes a share by 10 to 60% of itself, and typically moves a centre by 0.1 eV, or by 0.3 for an early metal's d and 0.7 for a metal's p."}, "notes": ["Our DFT code projects the states on free atoms' orbitals, made orthogonal by Löwdin's method, and our own script averages over energy, so counts and shares are approximate.", "A shell's centre is the mean energy of the middle 80% of its filled states, over all its element's atoms, and its marks are the means around their 10% and 90% points. Its count includes its share of the bonds, so a formally empty shell has one too.", "What a shell has below the lowest energy that is counted, as in the 2s bands of N, O and F, is left out, so its count can be short.", "Energies are from the valence-band top, and states are counted down to −12 eV, or −17 for Sb 5s. A shell may have gaps between its marks, so its centre is a mean and needn't be a level. Weight in a distant band can pull a mark far out, and the centre too.", "The shares of the highest filled and the lowest empty state are means over any states that are degenerate with them. Those within 0.3 eV can differ, since a flatter band nearby can outweigh that state.", "The rest of the states lies in shells that aren't named, such as most elements' outer s, or in no orbital, as between the atoms. Most metals' empty p shells aren't projected on, so their neighbours' counts and shares take in part of that weight.", "The d shell of Dy is wide enough to take in part of the neighbours' states, so its weight in the filled states can be too high.", "These states are calculated without spin–orbit coupling, which would split Sb 5p.", "The remaining notes are on the crystal's structure and ground state.", "Dy is calculated as trivalent, with its 4f electrons held in the core, so their moment and levels are left out. Its PAW file is pslibrary's, regenerated with an added f projector that was set by agreement with VASP.", "The gap in r²SCAN is usually too narrow, but the 4f levels that are left out, above all Pr's and Tb's, can really lie inside a wide gap, and make the real one narrower still.", "The ground state's values with spin–orbit coupling are our DFT code's without it, plus the changes that VASP finds in r²SCAN, since our DFT code can't add it with our PAW files that hold 4f electrons in the core."], "values": {"filled_shells": {"Dy 5d": {"electrons_per_atom": 1.1, "centre_eV": -3.46, "lower_mark_eV": -5.1, "upper_mark_eV": -1.6}, "Mo 4d": {"electrons_per_atom": 3.4, "centre_eV": -4.28, "lower_mark_eV": -5.2, "upper_mark_eV": -2.9}, "Sb 5s": {"electrons_per_atom": 1.5, "centre_eV": -5.6, "lower_mark_eV": -8.6, "upper_mark_eV": -0.2}, "Sb 5p": {"electrons_per_atom": 1.5, "centre_eV": -3.11, "lower_mark_eV": -5.4, "upper_mark_eV": -0.2}, "O 2p": {"electrons_per_atom": 4.8, "centre_eV": -2.61, "lower_mark_eV": -4.9, "upper_mark_eV": -0.9}}, "shares_within_0.3_eV_of_the_valence_band_top_percent": {"O 2p": 53, "Sb 5p": 22, "Sb 5s": 19, "Mo 4d": 2, "Dy 5d": 1, "the rest": 3}, "shares_within_0.3_eV_of_the_conduction_band_bottom_percent": {"Mo 4d": 53, "O 2p": 29, "Dy 5d": 7, "Sb 5p": 5, "the rest": 6}, "shares_of_the_highest_filled_state_percent": {"O 2p": 54, "Sb 5p": 22, "Sb 5s": 18, "Mo 4d": 2, "the rest": 3}, "shares_of_the_lowest_empty_state_percent": {"Mo 4d": 53, "O 2p": 24, "Sb 5p": 8, "Dy 5d": 8, "the rest": 7}}, "structure": {"cell": {"a": 12.901, "b": 14.098, "c": 10.708, "beta": 123.9}, "sites": [["Dy", "4e", 0, 0.1259, 0.25], ["Dy", "4e", 0, 0.6712, 0.25], ["Mo", "8f", 0.1533, 0.1066, 0.0266], ["Mo", "8f", 0.2462, 0.1882, 0.6956], ["Sb", "8f", 0.1352, 0.4821, 0.5345], ["O", "8f", 0.0183, 0.4416, 0.6012], ["O", "8f", 0.0808, 0.0143, 0.8988], ["O", "8f", 0.0831, 0.2141, 0.9339], ["O", "8f", 0.1175, 0.2625, 0.2725], ["O", "8f", 0.1339, 0.0881, 0.1757], ["O", "8f", 0.1401, 0.1651, 0.5042], ["O", "8f", 0.1785, 0.2693, 0.7545], ["O", "8f", 0.1873, 0.4085, 0.9229], ["O", "8f", 0.2135, 0.423, 0.2014]], "relaxed_in": "r²SCAN", "starting_structure": "a calculated one from the Materials Project"}, "ground_state": {"method": "r²SCAN", "program": "our DFT code", "energy_above_hull_meV_per_atom": 0, "magnetic_order_without_4f_moments": "none"}, "run_times": {"this_property": ["Our DFT code, r²SCAN single point with density of states (52 atoms, 3×3×3 k-mesh, 7×7×7 k-mesh for the density of states): 4.0 min on 16 vCPUs (AMD EPYC)."]}}